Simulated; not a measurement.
{"formula": "Ca2RuZn3", "space_group": "R-3m", "property": "optical response and colour of a metal", "method": {"name": "r²SCAN", "program": "dft", "known_error": "In our tests on 21 metals, its reflectance near 633 nm missed the measured one by 4 percentage points in the median, but by 19 to 28 in copper, TiN and AuAl₂, and in an earlier test by 38 in VN."}, "notes": ["The spectrum is that of independent particles, without local fields or spin–orbit coupling. The free electrons' damping isn't calculated, but taken as 0.1 eV. The transitions between bands are smeared by 0.1 eV, and their lifetimes, which would smooth peaks and dips, are left out.", "A reflectance is a flat surface's at normal incidence, and the colour is that of its mirror reflection in daylight. They and ε are means over polarisations. The film is free-standing and has that mean ε, and the sunlight is AM1.5G. The sphere is far smaller than the wavelength, and a value for a range is a mean over photon energy. The dip is the lowest clear local minimum from 390 to 750 nm, and its place is only rough.", "The lowest plasmon is taken as the first energy at which ε₁ rises through zero with an ε₂ under 2, or under 5 if that zero is sharp. The strongest peak of energy loss can lie far higher."], "values": {"unscreened_plasma_energy_of_free_electrons_eV": 3.3, "least_unscreened_plasma_energy_over_polarisations_eV": 3.07, "polarisation_of_plasmon_and_onset": "along c", "lowest_plasmon_eV": 4.8, "interband_onset_eV": null, "width_of_clear_window_above_plasmon_eV": 0.0, "reflectance_percent": {"450 nm": 61, "550 nm": 58, "633 nm": 57, "650 nm": 57}, "permittivity_at_633_nm": {"ε1": -2.5, "ε2": 21}, "dip_in_reflectance": {"wavelength_nm": 620, "reflectance_percent": 57}, "interband_ε2": {"0.5 eV": 45, "0.75 eV": 34, "1 eV": 37, "1.25 eV": 29, "1.5 eV": 27, "2 eV": 20, "3 eV": 11, "5 eV": 3.4}, "plasmonic_quality_−ε1/ε2_at_633_nm": 0.12, "colour_CIELAB": {"L*": 81, "a*": -3, "b*": -2, "C*": 3}, "sunlight_absorbed_by_an_opaque_piece_percent": 40, "daylight_through_a_10_nm_film_percent": 22, "width_of_hyperbolic_range_eV": 0.0, "absorption_of_a_small_sphere_in_water_um2_per_um3": {"400 to 700 nm": 16, "700 to 1350 nm": 5.0}, "mean_interband_ε2_from_800_to_2500_nm": 33}, "structure": {"cell": {"a": 5.437, "c": 13.059}, "sites": [["Ca", "6c", 0, 0, 0.3721], ["Ru", "3a", 0, 0, 0], ["Zn", "9d", 0.5, 0, 0.5]], "relaxed_in": "r²SCAN", "starting_structure": "a calculated one from the Alexandria database"}, "ground_state": {"method": "r²SCAN", "program": "dft", "energy_above_hull_meV_per_atom": 0, "magnetic_order": "none"}, "notes_on_the_results": {"notes": ["The free electrons' plasma energy is 3.30 eV (3.1 across c and 3.7 along c). The plasmon is given for light polarised along c, where the crystal conducts best. That polarisation's ε₁ first rises through zero at 0.78 eV, but with an ε₂ of 46 that is too damped to count as a plasmon. The lowest zero that is sharp, or has little loss, is the plasmon at 4.80 eV. By axis, the lowest plasmons are: none under 8 eV (a zero at 0.73 eV is too damped) across c and 4.80 eV (a zero at 0.78 eV is too damped) along c.", "Up to 8 eV, the mean ε₂ of the transitions between bands has a local peak of 5.4 at 6.8 eV. For light polarised along c, the ε₂ of the transitions between bands is already over 1 at 0.3 eV, the lowest energy that is looked at, so no onset is given. It is over 1 at the plasmon, so no clear window, in which it would stay under 1, opens there.", "At 633 nm, by axis, ε is 1.8 + 20i across c and −11 + 22i along c. Depending on the polarisation, it reflects 52% across c and 66% along c, a contrast of 14 points.", "Between 0.5 and 5 eV, a small sphere of it in water absorbs with its most prominent peak at 4.33 eV, where its cross-section for each volume is 124 μm² per μm³ and ε is −2.7 + 2.0i for the polarisation that absorbs most. The sphere's plasmon needs ε₁ near −3.5 and a small ε₂.", "From 0.96 eV to 2.33 eV, ε₁ is negative for one polarisation and positive for another, and that is the widest of several such stretches. But to count as hyperbolic it has to be larger in size than ε₂ in both, and no such range is 0.05 eV wide. Within that stretch it comes nearest at 1.32 eV, where ε is 5.1 + 25i across c and −12 + 36i along c."]}, "run_times": {"this_property": ["r²SCAN single point with independent-particle optics (6 atoms, 8×8×8 k-mesh, 48 empty bands): 7.4 min on 4 vCPUs (AMD EPYC)."]}}